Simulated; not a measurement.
{"material": "amorphous SiO₂/largely crystalline HfO₂ with an oxide layer of 75% V and 25% Nb", "family": "dipole layers between amorphous silica and largely crystalline hafnia", "design": {"dopant": "V", "codopant": "Nb", "share": 25}, "added_cations_1e14_per_cm2": {"Nb": 1.81, "V": 5.44}, "method": "Learned potentials made this structure. NEP89 quenched the two films, and PET-MAD relaxed them, and then, with every mass set to 25 u, melted the middle of the stack at 5000 K, held it at 3200 K for 4.5 ps, cooled it to 1400 K in 9 ps and then to 100 K, and relaxed it. r²SCAN at 500 eV (PAW, Γ point, dipole correction) then relaxed it for up to 12 steps, towards 0.12 eV/Å. Atoms tagged 0 stayed where the potentials put them, and those tagged 2 moved as one body. The undoped stacks' and crystalline oxides' values were calculated beforehand in the DFT code, with the same PAW files. A threshold shift is the vacuum step of a blank, which is the same stack with a layer of HfO₂, less this stack's.", "check_against_measurements": "This method missed its check: for six elements, differences between mean shifts were 0.32 V off, where 0.25 was allowed and predicting no change gives 0.44. That supports a large change's direction, and not its size. The other quantities are unchecked. No measured shift was compared for Nb. No measured shift was compared for V.", "limits": "There is no silicon channel, gate metal or fixed charge, and the layer was put at the interface by hand. The potentials have no explicit long-range electrostatics. PET-MAD's energies favour large dipoles more than r²SCAN's do, so it probably exaggerates differences between layers. The slab's free faces can set its gap. The melt's height is fixed by an assumed volume for each oxide, which the added thickness mostly repeats.", "note": "This is one small glass. Its step scatters from glass to glass by 0.6 to 1.2 V, depending on the layer, so only the mean of many is a prediction. A state's shares are as the DFT code divides it among the atoms, and another division would give other shares.", "zero_of_the_shifts": "The blank only adds HfO₂ to HfO₂, which should shift nothing, yet its vacuum step lies 0.26 ± 0.05 V from that of the stack with no layer, for an unknown cause. So the zero of these shifts is unsure by about that much, and those from the blank were mostly more negative than the measured ones.", "threshold_shift_of_all_cells_V": {"mean": -0.271, "standard_error": 0.072, "cells": 125, "mean_from_the_stack_with_no_layer": -0.012}, "r2SCAN": {"vacuum_step_hafnia_less_silica_eV": -0.983, "slab_gap_eV": 1.763, "highest_filled_state_shares": {"O": 0.95, "Si": 0.0, "Hf": 0.05, "V": 0.0, "Nb": 0.0}, "lowest_empty_state_shares": {"O": 0.26, "Si": 0.0, "Hf": 0.02, "V": 0.72, "Nb": 0.0}, "threshold_shift_V": -0.399, "largest_force_left_eV_per_angstrom": 0.087, "dopants": {"Nb": {"effective_coordination_number": 3.96, "oxygen_bond_angstrom": 1.861, "share_of_its_oxygens_on_Si": 0.22, "share_of_its_oxygens_on_Hf": 0.44}, "V": {"effective_coordination_number": 4.01, "oxygen_bond_angstrom": 1.727, "share_of_its_oxygens_on_Si": 0.28, "share_of_its_oxygens_on_Hf": 0.56}}, "Si_O_Si_bridges": 43, "oxygens_on_one_Si": 10, "O_O_bonds": 0}, "structure_from_the_learned_potentials": {"cell_angstrom": [10.5, 10.5, 30.0], "elements": "O O O O O O O O Si O Si O O O Si O Si O O Si O Si O O Si Si Si O O O Si O O O Si O Si O O O Si O O O O O O O O Si Si Si Si O Si O O O O Si O O Si O Si O Si O O O Si Si Hf O O Hf Hf O O O O Hf O O O O O Hf O Hf O O O O Hf O O Hf O Hf O Hf O O O O O O Hf O O O O Hf Hf Hf O Hf O O Hf O O O Hf O Hf O O O Hf Hf O O Hf O Hf O O O Hf O Hf O V O O V O O Nb V O Nb V O O V O O O V O O O O O O O O O O", "tags": "0010101011011011001010000001111001010101011010001010001011110011101010112121222212122121111211212112121222112222121121221121221221221121111212111111111111111111111111111111", "positions_angstrom": [[5.346, 7.885, 5.544], [6.791, 5.822, 5.945], [6.7, 1.28, 10.218], [0.037, 2.566, 6.76], [5.672, 6.144, 11.561], [3.437, 4.273, 8.179], [7.839, 4.978, 12.506], [1.665, 0.792, 5.792], [3.629, 8.942, 11.278], [9.27, 1.642, 9.91], [1.586, 2.216, 6.554], [7.265, 4.936, 9.902], [10.27, 8.129, 11.311], [2.336, 8.826, 7.291], [8.009, 0.638, 9.527], [1.663, 3.629, 9.824], [7.77, 0.373, 6.393], [4.191, 5.452, 5.921], [5.915, 3.501, 11.553], [1.474, 7.513, 7.767], [5.246, 1.24, 12.312], [8.383, 5.905, 6.214], [7.542, 0.557, 7.989], [5.347, 9.317, 7.741], [9.937, 8.491, 6.004], [5.214, 8.133, 8.855], [2.143, 9.734, 5.93], [10.467, 3.522, 11.825], [5.034, 8.618, 12.074], [3.912, 8.492, 9.74], [8.871, 8.897, 11.566], [5.153, 6.782, 7.94], [8.458, 3.424, 8.08], [2.94, 2.235, 12.901], [2.932, 2.97, 8.994], [3.191, 10.486, 11.424], [5.375, 6.476, 6.343], [7.721, 7.811, 11.958], [8.534, 5.994, 7.84], [2.364, 8.069, 11.763], [9.028, 3.075, 6.582], [7.977, 1.991, 12.356], [9.906, 4.952, 9.725], [8.937, 9.77, 6.094], [1.148, 5.806, 11.421], [9.098, 7.178, 5.468], [3.725, 9.862, 5.488], [1.899, 6.135, 6.987], [8.48, 9.751, 10.237], [8.52, 4.809, 8.95], [6.204, 7.67, 11.447], [2.922, 4.879, 6.748], [5.168, 9.394, 6.112], [10.449, 7.977, 7.459], [8.922, 10.089, 14.44], [0.84, 8.941, 5.225], [6.426, 8.033, 9.872], [10.378, 9.407, 14.797], [4.941, 9.677, 15.293], [2.669, 2.466, 14.493], [6.382, 10.398, 5.679], [2.355, 1.893, 7.941], [1.158, 7.358, 10.953], [3.751, 2.253, 10.226], [6.507, 1.997, 11.654], [8.192, 1.866, 5.885], [3.749, 1.478, 11.697], [2.261, 3.598, 5.957], [1.49, 7.32, 9.364], [8.988, 4.465, 5.73], [0.61, 4.477, 10.68], [6.677, 4.895, 11.393], [3.97, 2.368, 24.349], [5.766, 1.084, 16.99], [2.681, 4.122, 24.719], [6.102, 7.344, 18.805], [1.305, 4.12, 23.25], [0.183, 9.371, 22.953], [7.962, 5.864, 22.759], [7.957, 9.366, 22.758], [1.834, 4.192, 17.441], [3.967, 9.368, 24.35], [6.552, 9.355, 19.125], [5.436, 5.87, 22.952], [5.121, 7.619, 24.771], [6.932, 4.121, 21.248], [2.709, 9.369, 22.767], [3.042, 7.9, 17.94], [7.192, 6.99, 17.014], [0.237, 3.663, 18.881], [4.572, 4.68, 17.628], [7.927, 7.617, 24.711], [7.194, 0.624, 20.913], [4.952, 7.813, 17.199], [1.304, 7.622, 23.251], [6.485, 6.766, 14.272], [2.676, 0.619, 24.721], [0.124, 7.751, 19.664], [1.485, 7.473, 21.159], [3.973, 5.868, 24.347], [9.7, 9.643, 19.81], [6.556, 4.12, 23.245], [4.362, 0.879, 20.721], [10.368, 7.621, 24.775], [5.123, 4.119, 24.772], [2.679, 7.622, 24.723], [9.331, 7.468, 21.219], [1.616, 4.188, 20.788], [9.216, 9.368, 24.342], [2.713, 5.872, 22.766], [0.185, 2.371, 22.953], [5.432, 9.371, 22.955], [4.212, 4.319, 20.434], [9.217, 2.37, 24.343], [5.565, 0.714, 19.206], [0.666, 0.491, 19.343], [5.119, 0.62, 24.774], [2.957, 2.292, 20.616], [7.926, 0.622, 24.707], [10.366, 0.62, 24.771], [6.259, 8.153, 15.582], [8.416, 7.252, 19.067], [7.928, 4.122, 24.72], [4.128, 7.142, 19.561], [6.549, 0.621, 23.242], [7.959, 2.378, 22.759], [7.962, 9.117, 20.663], [0.188, 5.872, 22.958], [10.37, 4.118, 24.773], [2.84, 6.398, 16.454], [1.302, 0.62, 23.249], [9.217, 5.868, 24.345], [9.026, 6.313, 15.504], [6.666, 7.513, 21.029], [6.551, 7.62, 23.241], [9.966, 2.926, 17.05], [2.716, 5.968, 20.599], [1.664, 6.476, 18.91], [1.528, 9.127, 18.784], [2.711, 2.367, 22.768], [8.035, 5.839, 20.689], [5.433, 2.371, 22.954], [8.066, 2.548, 20.649], [9.697, 1.948, 19.565], [3.109, 4.758, 16.588], [0.398, 0.468, 17.233], [1.704, 2.214, 19.004], [9.632, 2.001, 11.605], [9.322, 4.319, 20.271], [7.806, 9.338, 15.314], [0.663, 9.358, 16.483], [4.421, 0.314, 16.433], [0.151, 0.924, 12.143], [7.676, 5.22, 14.396], [9.954, 2.567, 15.415], [4.284, 2.464, 18.825], [1.542, 0.815, 21.101], [8.984, 6.631, 17.174], [3.333, 1.389, 15.513], [9.021, 1.139, 14.926], [6.5, 5.38, 19.195], [5.24, 3.914, 19.093], [2.403, 8.972, 16.225], [9.274, 3.854, 14.637], [6.578, 4.134, 15.132], [6.645, 2.585, 19.194], [3.174, 3.943, 15.005], [9.682, 5.313, 17.897], [8.758, 9.86, 12.862], [3.995, 10.148, 18.022], [1.064, 2.384, 14.755], [10.216, 7.917, 17.395]]}, "structure_after_r2SCAN": {"cell_angstrom": [10.5, 10.5, 30.0], "elements": "O O O O O O O O Si O Si O O O Si O Si O O Si O Si O O Si Si Si O O O Si O O O Si O Si O O O Si O O O O O O O O Si Si Si Si O Si O O O O Si O O Si O Si O Si O O O Si Si Hf O O Hf Hf O O O O Hf O O O O O Hf O Hf O O O O Hf O O Hf O Hf O Hf O O O O O O Hf O O O O Hf Hf Hf O Hf O O Hf O O O Hf O Hf O O O Hf Hf O O Hf O Hf O O O Hf O Hf O V O O V O O Nb V O Nb V O O V O O O V O O O O O O O O O O", "tags": "0010101011011011001010000001111001010101011010001010001011110011101010112121222212122121111211212112121222112222121121221121221221221121111212111111111111111111111111111111", "positions_angstrom": [[5.346, 7.885, 5.544], [6.791, 5.822, 5.945], [6.719, 1.208, 10.224], [0.037, 2.566, 6.76], [5.722, 6.064, 11.62], [3.437, 4.273, 8.179], [7.968, 4.864, 12.458], [1.665, 0.792, 5.792], [3.62, 8.895, 11.264], [9.291, 1.57, 9.937], [1.586, 2.216, 6.554], [7.264, 4.922, 9.9], [10.242, 8.006, 11.248], [2.336, 8.826, 7.291], [8.027, 0.584, 9.526], [1.655, 3.594, 9.818], [7.77, 0.373, 6.393], [4.191, 5.452, 5.921], [5.99, 3.428, 11.573], [1.474, 7.513, 7.767], [5.284, 1.158, 12.294], [8.383, 5.905, 6.214], [7.542, 0.557, 7.989], [5.347, 9.317, 7.741], [9.937, 8.491, 6.004], [5.214, 8.133, 8.855], [2.143, 9.734, 5.93], [10.474, 3.476, 11.806], [5.0, 8.531, 12.073], [3.9, 8.45, 9.728], [8.88, 8.816, 11.531], [5.153, 6.782, 7.94], [8.458, 3.424, 8.08], [3.012, 2.174, 12.844], [2.932, 2.97, 8.994], [3.225, 10.451, 11.356], [5.375, 6.476, 6.343], [7.698, 7.79, 11.974], [8.534, 5.994, 7.84], [2.331, 8.061, 11.752], [9.028, 3.075, 6.582], [8.024, 1.867, 12.368], [9.908, 4.943, 9.729], [8.937, 9.77, 6.094], [1.186, 5.754, 11.419], [9.098, 7.178, 5.468], [3.725, 9.862, 5.488], [1.899, 6.135, 6.987], [8.483, 9.678, 10.208], [8.52, 4.809, 8.95], [6.19, 7.603, 11.457], [2.922, 4.879, 6.748], [5.168, 9.394, 6.112], [10.449, 7.977, 7.459], [9.215, 9.916, 14.409], [0.84, 8.941, 5.225], [6.408, 7.985, 9.887], [10.711, 9.282, 14.674], [5.335, 9.522, 15.215], [2.92, 2.332, 14.458], [6.382, 10.398, 5.679], [2.355, 1.893, 7.941], [1.164, 7.3, 10.934], [3.787, 2.246, 10.196], [6.554, 1.916, 11.667], [8.192, 1.866, 5.885], [3.806, 1.429, 11.639], [2.261, 3.598, 5.957], [1.508, 7.282, 9.354], [8.988, 4.465, 5.73], [0.61, 4.447, 10.674], [6.741, 4.83, 11.414], [4.398, 2.179, 24.252], [6.187, 0.941, 16.874], [3.109, 3.932, 24.622], [6.441, 7.162, 18.762], [1.733, 3.931, 23.152], [0.611, 9.181, 22.856], [8.39, 5.674, 22.662], [8.385, 9.176, 22.661], [2.199, 4.009, 17.375], [4.395, 9.179, 24.253], [6.958, 9.168, 19.028], [5.864, 5.68, 22.854], [5.549, 7.429, 24.673], [7.338, 3.934, 21.153], [3.137, 9.179, 22.67], [3.389, 7.714, 17.841], [7.541, 6.828, 16.989], [0.619, 3.474, 18.812], [4.934, 4.521, 17.506], [8.355, 7.428, 24.614], [7.602, 0.444, 20.811], [5.294, 7.656, 17.153], [1.732, 7.432, 23.154], [6.727, 6.534, 14.29], [3.104, 0.429, 24.624], [0.513, 7.564, 19.577], [1.88, 7.285, 21.061], [4.401, 5.679, 24.25], [10.1, 9.455, 19.729], [6.984, 3.93, 23.147], [4.788, 0.709, 20.588], [10.796, 7.432, 24.677], [5.551, 3.93, 24.675], [3.107, 7.432, 24.626], [9.722, 7.288, 21.127], [2.02, 3.987, 20.685], [9.644, 9.179, 24.245], [3.141, 5.683, 22.669], [0.613, 2.181, 22.856], [5.86, 9.181, 22.857], [4.621, 4.15, 20.315], [9.645, 2.18, 24.246], [5.984, 0.537, 19.074], [1.053, 0.303, 19.242], [5.547, 0.43, 24.677], [3.354, 2.09, 20.505], [8.354, 0.432, 24.61], [10.794, 0.43, 24.674], [6.596, 7.956, 15.56], [8.841, 7.037, 18.971], [8.356, 3.932, 24.623], [4.483, 6.971, 19.487], [6.977, 0.431, 23.145], [8.387, 2.188, 22.662], [8.364, 8.942, 20.571], [0.616, 5.682, 22.861], [10.798, 3.928, 24.676], [3.177, 6.238, 16.358], [1.73, 0.431, 23.152], [9.645, 5.678, 24.248], [9.306, 6.092, 15.453], [7.071, 7.324, 20.928], [6.979, 7.431, 23.144], [10.198, 2.738, 17.039], [3.102, 5.781, 20.506], [2.042, 6.286, 18.823], [1.906, 8.945, 18.663], [3.139, 2.177, 22.67], [8.428, 5.643, 20.596], [5.861, 2.181, 22.857], [8.451, 2.364, 20.552], [10.104, 1.756, 19.514], [3.449, 4.6, 16.499], [0.724, 0.284, 17.14], [2.103, 2.012, 18.888], [9.676, 1.937, 11.626], [9.718, 4.134, 20.18], [8.176, 9.102, 15.316], [1.021, 9.192, 16.357], [4.821, 0.197, 16.315], [0.225, 0.89, 12.164], [7.94, 5.01, 14.376], [10.209, 2.376, 15.407], [4.672, 2.292, 18.691], [1.969, 0.611, 20.991], [9.355, 6.452, 17.12], [3.709, 1.249, 15.371], [9.272, 0.96, 14.915], [6.884, 5.193, 19.104], [5.616, 3.738, 18.956], [2.767, 8.817, 16.131], [9.546, 3.641, 14.565], [6.876, 3.907, 15.13], [7.04, 2.424, 19.083], [3.456, 3.814, 14.916], [10.124, 5.156, 17.82], [8.913, 9.76, 12.84], [4.396, 10.034, 17.893], [1.345, 2.197, 14.838], [10.592, 7.736, 17.262]]}, "run_times": ["melt and quench of 2 cells with the learned potential PET-MAD, 64 runs (172 atoms): 3,737 to 7,446 s each on 4 vCPUs (AMD EPYC, Intel Xeon).", "r²SCAN relaxation, 128 runs (172 atoms): 113 to 1,363 s each on 16 vCPUs (AMD EPYC, Intel Xeon).", "HSE06 single point, 4 runs (172 atoms): 660 to 1,230 s each on 16 vCPUs (AMD EPYC, Intel Xeon)."]}